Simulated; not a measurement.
{"step": "Ni(CH2CHCH2)2* → Ni(CH2CHCH2)* + CH2CHCH2*", "face": "Ni₂Al₃(10-11)", "about": "Part of a network of reactions for the thermal atomic layer deposition of Ni2Al3 on itself. The slab was cut from the crystal at rev-vdW-DF2's lattice (a = 4.023, c = 4.895 Å), and is 8.5 Å thick, with its lowest 56% of atoms held and Al outermost. In rev-vdW-DF2 it had the lowest surface energy of 27 endings of 9 low-index faces that aren't polar, each in its smallest cell, at chemical potentials midway between those of the film's equilibria with its two neighbouring solids. In rev-vdW-DF2's tests of this slab with Cl, CO and an adatom, a finer k-mesh than the energies' moved an energy of adsorption by up to 0.01 eV (0.9%), a wider cell (where the site was the same) by 0.01 eV (0.9%), and more held layers by 0.04 eV (2.9%), where the percentages are of those energies' mean size.", "method": "Plane-wave PAW DFT in our DFT code. rev-vdW-DF2 made the structures and vibrations, from starts that learned potentials proposed, and r²SCAN+rVV10, optB88-vdW and RPBE are single points on those structures. optB88-vdW is close kin to rev-vdW-DF2, so their agreement shows little, and RPBE has no dispersion, so it binds large fragments too weakly. A star marks what is adsorbed. Each fragment is alone in its cell on a clean face, where a film that grows is crowded and rough. Energies are electronic, with no zero-point energy unless they say so. The slab is Al60Ni30, with its lowest 50 atoms held, in a cell of 1.21 nm² by 25 Å, with a dipole correction. Its k-mesh is 2×2 shifted for structures and 3×3 for energies, which are extrapolated from a Gaussian smearing of 0.2 eV. Each energy had a search for lower electronic states. rev-vdW-DF2's also tested for a magnet, and the other methods have spin only where it found one. Wavenumbers are with the slab held still, so by the reduced mass the stretch of a bond to one of its atoms is too low, by up to about half where that atom is much the lighter. Reactants and products are each at their lowest found, and apart, from runs that aren't among those timed here. For a metal complex that any cycle doses, a whole silane, H2, O2, O3 and N2O, that is only among the forms in which it lands from the gas. Free molecules and solids were relaxed in rev-vdW-DF2 too, in cells and meshes of their own, and each method has one cutoff for them and the slab. Atoms count as bonded within 1.22 times the sum of their covalent radii plus 0.1 Å, and hollows of different stacking aren't told apart.", "search": "The learned potential PET-MAD began 32 scans, and refined the lowest, which it also tried at 24 other places. Another learned potential climbed from 32 copies of the lowest tops. DFT tried 3 of the lowest paths, and a lower one may exist. Moves between sites and conformers are taken to be faster than the step. One calculator jumped between all these structures, which is the likely cause of any warning on its trajectory's energy.", "known_errors": ["Against 15 barriers of small molecules on Ru, Rh, Ir and NiAl, derived from measurements (three are those of functionals that match molecular beams, one of them RPBE), the mean absolute error was 0.41 eV (46% of the mean size) in rev-vdW-DF2, 0.50 (55%) in r²SCAN+rVV10, 0.35 (39%) in optB88-vdW and 0.16 (18%) in RPBE. On average rev-vdW-DF2 put the 7 from the gas 0.56 eV (77%) too low, the 5 splittings on the surface 0.29 eV (31%) too low and the 3 recombinations 0.28 eV (22%) too high. In rev-vdW-DF2, 29 differences between them of over 0.2 eV (0.87 on average) were 58% off, and 86% had the right sign. So rev-vdW-DF2 missed our pass mark (0.2 eV and 25%, with differences under 50% off and 85% right in sign). RPBE met it. Trends between faces are barely tested. No measured case had a halogen, a precursor or a large ligand, or was on Mo or a silicide.", "In all 26 whole reactions that were checked against tabulated enthalpies (of metal halides, carbonyls and RuO₄), all four methods put the way from the gaseous precursor to the film too far uphill, by a mean 1.6 to 1.9 eV a molecule (47% to 57% of the mean size). Their spread doesn't show this error, and how it's shared among the steps is unknown.", "A random 162 steps were searched again on PET-MAD alone, about three times as hard and from another seed. In rev-vdW-DF2 its top was over 0.1 eV lower (about 14% of a typical barrier) in 24, and that much higher in 11. Only 10 of the lower ones were converged saddles that lead to the products, and those were at most 0.5 eV lower.", "As a test of the program alone, VASP made r²SCAN+rVV10 single points on the same structures for 1099 steps of smaller fragments without spin. Its barriers differed from our DFT code's by a mean 0.004 eV (0.6% of their mean size), and by at most 0.03."], "outcome": "The top is a saddle that was converged on DFT's forces, with a negative curvature along its mode. DFT relaxations from its two sides gave the structures before and after it. Those could stop at 0.05 eV/Å, so either may be a shelf and no true minimum.", "top_above_the_reactants_eV": {"rev-vdW-DF2": 0.23, "r²SCAN+rVV10": 0.25, "optB88-vdW": 0.21, "RPBE": 0.18, "range": "0.07 eV, 32% of their mean size (0.04 eV without RPBE)"}, "top_above_the_free_molecule_eV": {"rev-vdW-DF2": -3.1, "r²SCAN+rVV10": -3.2, "optB88-vdW": -3.27, "RPBE": -1.96, "range": "1.31 eV, 45% of their mean size (0.17 eV without RPBE)", "signs": "agree"}, "reaction_energy_eV": {"rev-vdW-DF2": -0.89, "r²SCAN+rVV10": -0.94, "optB88-vdW": -0.88, "RPBE": -0.97, "range": "0.09 eV, 10% of their mean size (0.06 eV without RPBE)", "signs": "agree"}, "rates": {"about": "By transition-state theory, at kT/h over the highest in free energy of the top and the two sides, with no tunnelling, diffusion or count of equivalent paths. Where two fragments meet, a constant is per site, and is to be multiplied by both coverages. The adsorbate's atoms vibrate harmonically on a rigid slab, with imaginary modes and those under 50 cm⁻¹ raised to that, which understates the entropy of what is loosely bound.", "°C": [200, 300, 400], "forward": {"rev-vdW-DF2_zero_point_change_to_the_top_eV": 0.0, "rev-vdW-DF2_prefactor_over_the_top_at_300_°C_per_s": "3.6e+12", "log10_rate_constant_per_s": {"rev-vdW-DF2": [10.1, 10.5, 10.8], "r²SCAN+rVV10": [9.9, 10.3, 10.7], "optB88-vdW": [10.3, 10.7, 11.0], "RPBE": [10.6, 11.0, 11.2], "range": [0.7, 0.7, 0.5], "range_without_RPBE": [0.4, 0.4, 0.3]}}, "backward": {"rev-vdW-DF2_zero_point_change_to_the_top_eV": 0.01, "rev-vdW-DF2_prefactor_over_the_top_at_300_°C_per_s": "1.5e+13", "log10_rate_constant_per_s": {"rev-vdW-DF2": [1.0, 3.2, 4.7], "r²SCAN+rVV10": [0.3, 2.6, 4.2], "optB88-vdW": [1.3, 3.5, 4.9], "RPBE": [0.8, 3.0, 4.5], "range": [1.0, 0.9, 0.7], "range_without_RPBE": [1.0, 0.9, 0.7]}}, "from_the_gas": {"about": "Of an ideal gas that is trapped at every collision, and then either leaves or takes this step, on 15 sites a nm².", "collisions_per_site_and_s_at_10_Pa": [6800.0, 6200.0, 5700.0], "log10_chance_per_collision": {"rev-vdW-DF2": [0.0, 0.0, 0.0], "r²SCAN+rVV10": [0.0, 0.0, 0.0], "optB88-vdW": [0.0, 0.0, 0.0], "RPBE": [0.0, 0.0, 0.0], "range": [0.0, 0.0, 0.0], "range_without_RPBE": [0.0, 0.0, 0.0]}}}, "in_rev-vdW-DF2": {"apart": {"Ni(CH2CHCH2)2*": "Ni to 4 Al; C to 1 Al (×2)", "Ni(CH2CHCH2)*": "Ni to 4 Al; C to 1 Al", "CH2CHCH2*": "C to 1 Al (×3)"}, "along_the_path": {"before": {"eV_against_the_top_on_the_structures_mesh": -0.03, "parting_Ni1–C10_Å": 2.28, "bonded": "Ni to 4 Al; C to 1 Al (×2)"}, "top": {"eV_against_the_top_on_the_structures_mesh": 0.0, "parting_Ni1–C10_Å": 2.78, "bonded": "Ni to 4 Al; C to 1 Al (×2)"}, "after": {"eV_against_the_top_on_the_structures_mesh": -0.86, "parting_Ni1–C10_Å": 4.65, "bonded": "Ni to 4 Al; C to 1 Al (×3)"}}, "at_the_top": {"bonds_to_the_slab_Å": {"Ni1–Al(s)": [2.35, 2.41, 2.46, 2.63], "C7–Al(s)": [2.07], "C15–Al(s)": [2.09]}, "own_bonds_Å": {"Ni1–C2": 2.09, "Ni1–C5": 2.21, "C2–C5": 1.38, "C5–C7": 1.47, "C10–C13": 1.37, "C13–C15": 1.45}, "bader_charge_e": -2.7, "bader_charges_e": {"Ni1": -1.27, "C2": -0.16, "C5": -0.09, "C7": -0.56, "C10": -0.16, "C13": -0.02, "C15": -0.54}, "work_function_eV": {"clean": 3.87, "with_it": 3.73}, "largest_move_of_a_slab_atom_Å": 0.52, "wavenumbers_cm-1": "66i 68 72 100 117 126 146 155 180 188 231 286 327 369 396 422 464 620 636 677 692 777 823 914 920 928 945 959 969 975 999 1171 1182 1245 1259 1362 1372 1406 1420 1512 1532 2919 2935 2983 3001 3004 3004 3009 3023 3101 3138", "structure_Å": "Ni1 0.00 0.00 1.61; C2 0.60 0.28 3.60; H3 -0.23 0.83 4.04; H4 0.83 -0.70 4.02; C5 1.56 0.94 2.86; H6 2.51 0.41 2.67; C7 1.49 2.31 2.34; H8 2.43 2.87 2.47; H9 0.65 2.88 2.76; C10 -2.20 -1.19 2.82; H11 -2.66 -2.13 2.47; H12 -1.29 -1.30 3.40; C13 -2.92 -0.03 2.82; H14 -2.44 0.86 3.25; C15 -4.24 0.17 2.25; H16 -4.87 -0.73 2.29; H17 -4.77 1.02 2.70; Al(s) 1.62 -0.75 -0.01; Al(s) -1.43 1.09 -0.07; Al(s) 1.16 1.98 0.32; Al(s) -0.96 -1.52 0.10; Al(s) -4.23 0.57 0.19"}}, "run_times": ["a search for a fragment's poses with the learned potential PET-MAD (107 atoms): 2,453 s on 16 vCPUs (Intel Xeon).", "a search for a step's saddles with the learned potential PET-MAD (107 atoms): 1,062 s on 16 vCPUs (AMD EPYC).", "rev-vdW-DF2 search for a saddle and its ends in our DFT code, with the learned potential PET-MAD choosing the steps (107 atoms): 965 s on 16 vCPUs (Intel Xeon).", "rev-vdW-DF2 relaxation of a slab in our DFT code (90 atoms): 31 s on 16 vCPUs (AMD EPYC).", "rev-vdW-DF2 single point on a slab in our DFT code, with a search for lower electronic states, 3 runs (90 to 107 atoms): 43 to 650 s each on 16 vCPUs (AMD EPYC, Intel Xeon).", "r²SCAN+rVV10 single point on a slab in our DFT code, with a search for lower electronic states, 2 runs (90 to 107 atoms): 117 to 135 s each on 16 vCPUs (AMD EPYC).", "optB88-vdW single point on a slab in our DFT code, with a search for lower electronic states, 2 runs (90 to 107 atoms): 32 to 100 s each on 16 vCPUs (AMD EPYC).", "RPBE single point on a slab in our DFT code, with a search for lower electronic states, 2 runs (90 to 107 atoms): 42 to 103 s each on 16 vCPUs (AMD EPYC, Intel Xeon).", "searches for saddles and their ends with a learned potential, and not DFT (107 atoms): 27 s on one shared H100.", "rev-vdW-DF2 force constants of an adsorbate by finite differences in our DFT code, 3 runs (107 atoms): 397 to 1,499 s each on 16 vCPUs (AMD EPYC, Intel Xeon)."]}